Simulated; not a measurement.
{"formula": "C11H10CrO3", "space_group": "P2_1/m", "property": "refractive index and optical absorption", "method": {"name": "r²SCAN+rVV10 by independent particles, moved to HSE06's gap, without excitons, local fields, phonons or spin–orbit coupling", "program": "dft", "known_error": "In our tests on three crystals of molecules or rare-gas atoms the refractive index was 6 to 9% too high, partly because their relaxed cells are denser than the measured ones."}, "notes": ["The onsets rest on HSE06's gap, which is too narrow in such crystals, and leave out excitons, which lower a real edge and so take back much of that error, or reverse it. In our two tests, that gap lay 0.3 and 0.4 eV above the measured edge of absorption.", "Coordinates of k are in the reciprocal axes of the conventional cell.", "The remaining notes are on the crystal's structure and ground state.", "In a crystal of molecules, the gap in r²SCAN+rVV10 was typically 35 to 45% narrower than by G₀W₀ in our tests."], "structure": {"cell": {"a": 5.987, "b": 12.595, "c": 6.636, "beta": 98.72}, "sites": [["Cr", "2e", 0.0681, 0.25, 0.0038], ["H", "2e", 0.3884, 0.25, 0.4048], ["H", "2e", 0.5884, 0.25, 0.0751], ["H", "4f", 0.1621, 0.5122, 0.2258], ["H", "4f", 0.2147, 0.5789, 0.8447], ["H", "4f", 0.2004, 0.0217, 0.4873], ["H", "4f", 0.4055, 0.0588, 0.3369], ["C", "2e", 0.2122, 0.25, 0.3366], ["C", "2e", 0.7613, 0.25, 0.1512], ["C", "2e", 0.8719, 0.25, 0.7654], ["C", "4f", 0.1015, 0.1519, 0.289], ["C", "4f", 0.1274, 0.6528, 0.8028], ["C", "4f", 0.2244, 0.0494, 0.336], ["C", "4f", 0.2425, 0.1518, 0.9032], ["O", "2e", 0.7415, 0.25, 0.6174], ["O", "4f", 0.3624, 0.0912, 0.8412]], "relaxed_in": "r²SCAN+rVV10", "starting_structure": "a measured one from the Crystallography Open Database"}, "values": {"refractive_index_at_long_wavelengths": 1.87, "electronic_permittivity": 3.51, "refractive_index_at_589_nm": 1.94, "refractive_index_at_589_nm_by_polarisation": {"along b": 1.9, "at 31° from a": 1.91, "at 22° from c": 2.0}, "birefringence_at_long_wavelengths": 0.058, "birefringence_at_589_nm": 0.095, "abbe_number": 18, "onset_of_direct_absorption_at_1_per_μm_eV": 4.14, "onset_above_band_gap_eV": 0.06, "onset_of_direct_absorption_at_10_per_μm_eV": 4.25, "direct_absorption_at_589_nm_per_μm": 0, "efficiency_of_an_ideal_solar_cell_0.5_μm_thick_by_direct_absorption_percent": 0.0}, "ground_state": {"method": "r²SCAN+rVV10", "program": "dft", "energy_above_hull_meV_per_atom": 266, "magnetic_order": "none"}, "notes_on_the_results": {"notes": ["Every transition is moved up by 0.84 eV, which makes the least direct gap 4.08 eV, as in HSE06. That is also its band gap.", "The transition across r²SCAN+rVV10's least direct gap, at the zone-boundary point k = (0.5, 0, −0.5), is forbidden or nearly so: its Kane energy 2|p|²/m is under 0.01 eV. The first transition at that point whose mean Kane energy is 1 eV or more lies 0.07 eV higher.", "Some polarisation reaches 1 per μm at 4.13 eV, and at 4.26 eV all of them do, a spread of 0.13 eV. The first polarisation lies at 6° from c and the last nearly perpendicular to the bc plane, 87° apart.", "Up to 11 eV, the mean ε₂, smoothed by 0.1 eV, has 6 peaks, of which the lowest in energy and the most prominent are 5.1 at 4.5 eV, 3.1 at 5.1 eV, 7.0 at 6.0 eV and 4.4 at 7.0 eV.", "The remaining notes are on the crystal's structure and ground state.", "Its volume ends 5% smaller than in the measured structure from which it began. The calculation leaves out thermal and zero-point expansion."]}, "run_times": {"this_property": ["HSE06 single point with band energies (50 atoms, 12 k-points, bands at 6 k-points): 19 s on 16 vCPUs (AMD EPYC).", "r²SCAN+rVV10 single point with independent-particle optics (50 atoms, 40 k-points, 217 bands, k·p interpolation between the k-points): 49 s on 16 vCPUs (AMD EPYC).", "r²SCAN+rVV10 single point with independent-particle optics (50 atoms, 40 k-points, 1 k-point for the optics, 80 empty bands): 28 s on 16 vCPUs (AMD EPYC).", "Together these used 26 vCPU-minutes."]}}